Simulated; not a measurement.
{"formula": "Y6Pd2C", "space_group": "P2_1/c", "property": "plasma frequency and Fermi velocity", "method": {"name": "r²SCAN", "program": "The DFT code and BoltzTraP2 26.3.1", "known_error": "In our tests on 28 metals, its plasma frequencies missed the measured ones by 13% in the median and were mostly too high, most of all in the magnets Fe and FeSn, at 1.7 and 2.6 times the measured."}, "notes": ["BoltzTraP2 interpolated the bands from 2610 irreducible k-points. The sums over the Fermi surface are at 300 K, without spin–orbit coupling. The plasma frequency is Drude's, unscreened. All electrons are taken to have one mean free path λ, which isn't calculated. Correlations that make electrons heavier are left out."], "structure": {"cell": {"a": 6.618, "b": 7.043, "c": 11.599, "beta": 123.8}, "sites": [["Y", "4e", 0.1298, 0.0339, 0.2413], ["Y", "4e", 0.2376, 0.7021, 0.0576], ["Y", "4e", 0.3592, 0.1831, 0.0556], ["Pd", "4e", 0.2859, 0.0812, 0.7527], ["C", "2a", 0, 0, 0]], "relaxed_in": "r²SCAN", "starting_structure": "a calculated one from the Alexandria database"}, "values": {"plasma_frequency_eV": 1.63, "rms_fermi_velocity_1e5_m_per_s": 1.6, "resistivity_times_mean_free_path_1e-16_ohm_m2": 32.5, "lowest_plasma_frequency_eV": 1.43, "highest_plasma_frequency_eV": 1.83, "resistivity_times_mean_free_path_along_best_axis_1e-16_ohm_m2": 25.2, "resistivity_times_mean_free_path_along_worst_axis_1e-16_ohm_m2": 42.5}, "ground_state": {"method": "r²SCAN", "program": "dft", "energy_above_hull_meV_per_atom": 7, "magnetic_order": "none"}, "notes_on_the_results": {"notes": ["The plasma frequency is 1.83 eV along b, 1.61 at 18° from the normal to the ab plane and 1.43 at 18° from a, with a root mean square of 1.63. On their own k-mesh, these sums have 1.00 states per eV and atom at the Fermi level.", "The resistivity times λ is 25.2 × 10⁻¹⁶ Ω m² along b, 34.2 at 9° from the normal to the ab plane and 42.5 at 9° from a, with a harmonic mean of 32.5."]}, "run_times": {"this_property": ["r²SCAN single point with band energies, 12 runs (18 atoms, 96 k-points): from 20 s (bands at 55 k-points) to 81 s (bands at 870 k-points) on 16 vCPUs (AMD EPYC), summing to 9.2 min.", "BoltzTraP2, band interpolation and Boltzmann transport, 5 runs (18 atoms, 10 bands): from 2 s (55 irreducible k-points) to 34 s (2,610 irreducible k-points) on 4 vCPUs (AMD EPYC), summing to 46 s.", "Together these used 2.5 vCPU-hours."]}}